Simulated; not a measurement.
{"formula": "IrPS", "space_group": "Pca2_1", "property": "band gap", "method": {"name": "HSE06, without phonons or spin–orbit coupling, but for the values that name the coupling", "program": "dft", "known_error": "In our tests on nine compounds of Pd, Pt or Ir without moments, none an oxide, fluoride or chloride, HSE06 missed the measured gap by 0.3 eV on average, either way."}, "notes": ["If this gap lies between the filled and the empty d levels of Ir, excitations within that shell can absorb light far below it.", "HSE06's band edges were sought on its k-mesh, at points where the ground state's bands lie at or near their edges, and where its own levels pointed to a narrower gap. So a place that symmetry doesn't fix is usually taken from those bands, and is only rough.", "The change that spin–orbit coupling makes to the gap is from HSE06 made self-consistent with it.", "Coordinates of k are in the reciprocal axes of the conventional cell."], "values": {"band_gap_eV": 2.56, "gap_type": "indirect", "valence_top_at": "near k = (0.4, 0.5, 0)", "conduction_bottom_at": "Γ", "least_direct_gap_eV": 3.33, "least_direct_gap_at": "near k = (0.32, 0.46, 0)", "band_gap_with_spin_orbit_eV": 2.46, "least_direct_gap_with_spin_orbit_eV": 3.18}, "structure": {"cell": {"a": 5.666, "b": 5.691, "c": 5.652}, "sites": [["Ir", "4a", 0.008, 0.2417, 0], ["P", "4a", 0.112, 0.1337, 0.3848], ["S", "4a", 0.1095, 0.642, 0.105]], "relaxed_in": "r²SCAN", "starting_structure": "a calculated one from the Open Quantum Materials Database"}, "ground_state": {"method": "r²SCAN", "program": "dft", "energy_above_hull_meV_per_atom": 0, "band_gap_eV": 1.93, "band_gap_with_spin_orbit_eV": 1.83, "magnetic_order": "none"}, "run_times": {"this_property": ["HSE06 single point with band energies, 2 runs (12 atoms): 12 s (3×3×3 k-mesh, bands at 3 k-points) and 22 s (54 k-points, bands at 10 k-points) on 16 vCPUs (AMD EPYC).", "HSE06+SOC single point with band energies (12 atoms, 3×3×3 k-mesh, bands at 3 k-points): 89 s on 16 vCPUs (AMD EPYC).", "Together these used 33 vCPU-minutes."]}}